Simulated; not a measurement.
{"formula": "V2(PO4)3", "space_group": "P-1", "property": "band gap", "method": {"name": "HSE06, without phonons or spin–orbit coupling", "program": "dft", "known_error": "In our tests on seven magnetic oxides of Ti or V, HSE06's gap was 0.9 to 2.2 eV wider than the measured one."}, "notes": ["The least direct gap is taken within one spin.", "HSE06 can hold up moments and open a false gap in a compound that is really a metal, as many with one d electron or a mixed valence are.", "Coordinates of k are in the reciprocal axes of the conventional cell.", "The remaining notes are on the crystal's structure and ground state.", "r²SCAN+U can choose the wrong magnetic order, or give one to a crystal that really has none.", "A U can give moments to a compound with one d electron that really has none, as it does the metal SrVO₃, and VO₂, whose ions really pair.", "With a U, an order of the d orbitals can distort a crystal far more than it really does."], "values": {"band_gap_eV": 2.06, "gap_type": "indirect, but nearly direct", "valence_top_at": "zone-boundary point k = (0.5, 0.5, 0)", "conduction_bottom_at": "zone-boundary point k = (0, 0, 0.5)", "least_direct_gap_eV": 2.08, "least_direct_gap_at": "zone-boundary point k = (0, 0, 0.5)", "sizes_of_the_largest_moments_within_atomic_spheres_μB": {"V": 0.79}}, "structure": {"cell": {"a": 8.287, "b": 8.318, "c": 8.599, "alpha": 61.4, "beta": 61.51, "gamma": 60.28}, "sites": [["V", "2i", 0.1398, 0.1332, 0.0838], ["V", "2i", 0.3541, 0.3627, 0.4271], ["P", "2i", 0.0234, 0.4673, 0.2538], ["P", "2i", 0.2489, 0.9701, 0.751], ["P", "2i", 0.4684, 0.7507, 0.2512], ["O", "2i", 0.0087, 0.3636, 0.9224], ["O", "2i", 0.0917, 0.9044, 0.7712], ["O", "2i", 0.0993, 0.2742, 0.2169], ["O", "2i", 0.162, 0.5298, 0.5808], ["O", "2i", 0.1869, 0.4676, 0.2921], ["O", "2i", 0.1931, 0.9919, 0.9403], ["O", "2i", 0.2318, 0.1651, 0.5984], ["O", "2i", 0.2684, 0.9108, 0.235], ["O", "2i", 0.3735, 0.1846, 0.925], ["O", "2i", 0.4476, 0.8127, 0.7163], ["O", "2i", 0.4763, 0.5586, 0.2648], ["O", "2i", 0.488, 0.7434, 0.423]], "relaxed_in": "r²SCAN+U (U = 1 eV on V)", "starting_structure": "a calculated one from the Materials Project"}, "ground_state": {"method": "r²SCAN+U", "program": "dft", "energy_above_hull_meV_per_atom": 25, "band_gap_eV": 0.75, "magnetic_order": "ferromagnetic", "kind_of_order_is_decided_in_this_method": false}, "notes_on_the_results": {"notes": ["Both edges belong to the majority spin.", "The remaining notes are on the crystal's structure and ground state.", "The crystal's relaxation began in space group R-3c with 34 atoms in the primitive cell, and didn't keep that symmetry."]}, "run_times": {"this_property": ["HSE06 single point with band energies (34 atoms, 3×3×3 k-mesh, bands at 13 k-points, spin-polarised): 2.0 min on 32 vCPUs (AMD EPYC)."]}}